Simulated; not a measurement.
{"material": "amorphous ErYO₃ on 4H-SiC", "family": "amorphous insulators on GaN and silicon carbide", "design": {"channel": "4H-SiC", "host": "Y", "guest": "Er", "share": 0.5, "nitrogen": 0}, "what": "one cell of amorphous ErYO₃", "formula": "Er20Y20O60", "method": "Quenched from the melt with the learned potential PET-MAD, which also gave the vibrations, and relaxed with its cell in r²SCAN (our DFT code). The gap with vibrations is from one snapshot, so its difference from the gap at rest is noisy. A gap is at Γ. It passes over one filled level for every 20 anions, and up to as many empty ones that are spread over fewer than ten atoms. The optical permittivity is from r²SCAN in VASP.", "check_against_measurements": {"summary": "Barriers for holes were compared with 18 photoemission values from three groups, mostly of simple oxides on GaN. A change of insulator within one group's values was 0.63 eV off, against 1.03 eV for predicting no change, but among the metal oxides alone it was hardly better than predicting no change. Barriers for electrons failed the same check (1.6 eV off, no better than no change), and oxynitrides, the interface's own dipole and the other properties are unchecked.", "properties": {"barrier for holes": {"bar": "missed, with an error in a change of 0.63 eV, where 0.5 was allowed and predicting no change gives 1.03", "least_change_taken_as_resolved": "0.65 eV"}}, "failed": {"barrier for electrons": "an error in a change of 1.63 eV, against a bar of 0.50 and 1.60 for predicting no change"}}, "known_limit": "Against 12 measured cases on GaN and SiC, ten of this method's conduction edges were within about 0.8 eV, as often high as low. MgO's was about 3 eV too low, and that of an oxide of Al and Ti 1.5 eV too high. So a change in the barrier for electrons between insulators was no better than predicting none. Where our DFT code holds a lanthanide's 4f shell in the core, it uses pslibrary's PAW files with an added f projector. That projector was set by agreement with VASP, so a repeat in VASP isn't wholly independent.", "caveats": ["The learned potential treated Er as Y. DFT has Er with its 4f shell in the core, so the edges leave out any 4f levels.", "By our own rule, a cell is partly crystallised if its cations' strongest Bragg peak is over half a perfect crystal's. Glassy ones have 0.15 to 0.4 of it, and some lie between.", "The hybrid's gaps of these glasses can miss those of real films by about 2 eV either way. Silica's is 9.9 eV against a measured 8.9 (Afanas'ev and Stesmans, 2000), and MgO's barriers on GaN are 2.3 eV for holes and 0.1 for electrons, against a measured 1.2 and 2.8 (Supardan and colleagues, 2019)."], "quench_ps": 13.8, "partly_crystallised": false, "density_g_cm3": 6.646, "optical_permittivity_zz": 3.726, "gap_ev": {"r2scan": 3.652, "hse06": 4.668, "dielectric_dependent_pbe0": 5.564, "dielectric_dependent_pbe0_with_vibrations": 5.264}, "cations": {"Er": {"anions_around": 6.05, "median_bond_angstrom": 2.254}, "Y": {"anions_around": 6.15, "median_bond_angstrom": 2.291}}, "largest_force_left_ev_angstrom": 0.038, "structure_from_learned_potential": {"lattice_angstrom": [[11.628, 0.0, 0.0], [0.0, 11.628, 0.0], [0.0, 0.0, 11.628]], "sites_fractional": [["O", 0.3553, 0.6686, 0.0898], ["Y", 0.412, 0.028, 0.6924], ["O", 0.0335, 0.1954, 0.9945], ["O", 0.5736, 0.4435, 0.5522], ["Er", 0.8903, 0.2803, 0.632], ["Y", 0.4548, 0.534, 0.9968], ["O", 0.833, 0.8581, 0.4042], ["Y", 0.1912, 0.6084, 0.178], ["O", 0.6287, 0.8655, 0.8728], ["O", 0.5062, 0.7008, 0.381], ["Er", 0.7406, 0.3874, 0.8608], ["O", 0.9707, 0.3377, 0.2899], ["Y", 0.7225, 0.868, 0.0411], ["O", 0.7964, 0.2631, 0.9833], ["O", 0.8874, 0.4452, 0.7269], ["Er", 0.2376, 0.8748, 0.4211], ["Er", 0.0352, 0.0672, 0.5325], ["Er", 0.7045, 0.6983, 0.8115], ["O", 0.6192, 0.775, 0.169], ["Er", 0.4071, 0.2615, 0.8782], ["O", 0.8806, 0.1457, 0.4857], ["O", 0.1327, 0.7212, 0.5709], ["Y", 0.456, 0.799, 0.9348], ["Er", 0.4278, 0.7851, 0.2222], ["O", 0.0675, 0.728, 0.1197], ["O", 0.7734, 0.4336, 0.2219], ["O", 0.4126, 0.9093, 0.0779], ["O", 0.6036, 0.9701, 0.6475], ["O", 0.9052, 0.9427, 0.6242], ["Y", 0.8788, 0.0964, 0.0357], ["Y", 0.1723, 0.3056, 0.0526], ["O", 0.0728, 0.4722, 0.0732], ["Er", 0.7487, 0.5436, 0.5879], ["O", 0.5285, 0.5069, 0.1756], ["O", 0.1206, 0.9252, 0.7738], ["O", 0.1019, 0.5357, 0.3324], ["O", 0.0808, 0.6694, 0.8212], ["O", 0.9267, 0.6008, 0.5126], ["O", 0.2627, 0.7222, 0.3204], ["Y", 0.9607, 0.8286, 0.2426], ["Er", 0.2397, 0.5852, 0.4658], ["Er", 0.3284, 0.0589, 0.1351], ["Er", 0.6396, 0.2179, 0.0929], ["O", 0.238, 0.2523, 0.2154], ["O", 0.5714, 0.309, 0.3143], ["O", 0.8695, 0.0092, 0.8691], ["Y", 0.5029, 0.8026, 0.5444], ["O", 0.8431, 0.6795, 0.227], ["Er", 0.9826, 0.6272, 0.9818], ["Y", 0.743, 0.9995, 0.5153], ["O", 0.4167, 0.1691, 0.5402], ["O", 0.2822, 0.1569, 0.7514], ["O", 0.3656, 0.6595, 0.5906], ["O", 0.651, 0.1603, 0.4736], ["O", 0.8741, 0.9358, 0.1328], ["O", 0.6155, 0.6919, 0.6357], ["O", 0.7975, 0.1884, 0.1912], ["Y", 0.9521, 0.7859, 0.5297], ["Er", 0.948, 0.8563, 0.7977], ["O", 0.1582, 0.445, 0.5756], ["O", 0.1622, 0.1934, 0.4688], ["O", 0.336, 0.4469, 0.3574], ["Er", 0.1419, 0.3394, 0.3541], ["O", 0.3654, 0.8877, 0.8068], ["O", 0.4054, 0.3643, 0.7171], ["Y", 0.4977, 0.099, 0.38], ["O", 0.5925, 0.9274, 0.409], ["Er", 0.253, 0.2746, 0.6123], ["Y", 0.2448, 0.7678, 0.7287], ["O", 0.8302, 0.506, 0.9948], ["Y", 0.9005, 0.5185, 0.347], ["O", 0.6514, 0.5181, 0.7666], ["O", 0.6049, 0.6498, 0.9716], ["O", 0.7127, 0.5875, 0.4036], ["Y", 0.1271, 0.1011, 0.8386], ["O", 0.3512, 0.9683, 0.3066], ["O", 0.3371, 0.8992, 0.573], ["Er", 0.6828, 0.0476, 0.8143], ["O", 0.8651, 0.7099, 0.6966], ["Y", 0.5465, 0.5036, 0.3752], ["O", 0.3908, 0.6387, 0.8392], ["O", 0.4724, 0.1583, 0.1808], ["O", 0.0526, 0.1887, 0.6864], ["O", 0.0592, 0.9133, 0.4069], ["O", 0.5241, 0.1495, 0.7905], ["Y", 0.0254, 0.5615, 0.6713], ["Er", 0.4127, 0.3451, 0.2127], ["Y", 0.7036, 0.5821, 0.1234], ["Er", 0.7708, 0.2663, 0.3578], ["O", 0.8248, 0.3894, 0.4913], ["Er", 0.5666, 0.2645, 0.6169], ["O", 0.7334, 0.237, 0.7222], ["O", 0.8469, 0.7565, 0.9401], ["O", 0.3374, 0.3896, 0.0297], ["O", 0.5649, 0.3481, 0.9628], ["Y", 0.4742, 0.5448, 0.6924], ["Er", 0.9008, 0.36, 0.1096], ["O", 0.679, 0.0549, 0.0105], ["Y", 0.6894, 0.7627, 0.3397], ["O", 0.2709, 0.1553, 0.9781]]}, "structure_after_r2scan": {"lattice_angstrom": [[11.377, 0.062, 0.362], [0.062, 11.443, 0.037], [0.362, 0.037, 11.686]], "sites_fractional": [["O", 0.3596, 0.6881, 0.0814], ["Y", 0.4013, 0.0278, 0.7015], ["O", 0.0296, 0.2061, 0.9934], ["O", 0.589, 0.4359, 0.5606], ["Er", 0.8916, 0.2815, 0.6108], ["Y", 0.4621, 0.5358, 0.9982], ["O", 0.8418, 0.863, 0.3973], ["Y", 0.2007, 0.601, 0.1625], ["O", 0.6281, 0.8658, 0.8553], ["O", 0.5066, 0.7042, 0.3889], ["Er", 0.7483, 0.3888, 0.8472], ["O", 0.0212, 0.3206, 0.234], ["Y", 0.6978, 0.8674, 0.0348], ["O", 0.7846, 0.2686, 0.9758], ["O", 0.8669, 0.4502, 0.7055], ["Er", 0.2432, 0.8543, 0.4298], ["Er", 0.0432, 0.0558, 0.5489], ["Er", 0.7014, 0.6884, 0.8186], ["O", 0.6307, 0.7692, 0.1823], ["Er", 0.3975, 0.2547, 0.8822], ["O", 0.8912, 0.1415, 0.4865], ["O", 0.1336, 0.7163, 0.563], ["Y", 0.44, 0.8036, 0.9351], ["Er", 0.4372, 0.776, 0.2222], ["O", 0.0784, 0.7371, 0.1068], ["O", 0.7942, 0.4354, 0.2157], ["O", 0.454, 0.9149, 0.0841], ["O", 0.5964, 0.981, 0.6458], ["O", 0.8792, 0.9406, 0.6284], ["Y", 0.8745, 0.0937, 0.0346], ["Y", 0.1648, 0.3029, 0.0873], ["O", 0.0605, 0.4832, 0.0547], ["Er", 0.755, 0.544, 0.5693], ["O", 0.527, 0.5273, 0.1831], ["O", 0.1052, 0.9401, 0.7157], ["O", 0.1174, 0.5189, 0.3269], ["O", 0.0733, 0.6848, 0.8136], ["O", 0.9308, 0.6052, 0.4978], ["O", 0.2673, 0.7088, 0.3175], ["Y", 0.9655, 0.8358, 0.2309], ["Er", 0.2404, 0.5731, 0.4594], ["Er", 0.3476, 0.0588, 0.1504], ["Er", 0.6351, 0.2105, 0.094], ["O", 0.2614, 0.2365, 0.234], ["O", 0.5848, 0.3312, 0.3026], ["O", 0.9009, 0.0225, 0.8611], ["Y", 0.5092, 0.7965, 0.553], ["O", 0.8594, 0.6781, 0.22], ["Er", 0.9825, 0.6411, 0.9832], ["Y", 0.746, 0.0073, 0.5089], ["O", 0.4091, 0.1673, 0.556], ["O", 0.2684, 0.1623, 0.7696], ["O", 0.363, 0.6503, 0.5901], ["O", 0.6447, 0.168, 0.4658], ["O", 0.8605, 0.9285, 0.1245], ["O", 0.6192, 0.6731, 0.6461], ["O", 0.7932, 0.1883, 0.1868], ["Y", 0.9521, 0.79, 0.524], ["Er", 0.9426, 0.8544, 0.7857], ["O", 0.1498, 0.4408, 0.5759], ["O", 0.167, 0.1844, 0.4815], ["O", 0.3472, 0.4315, 0.3757], ["Er", 0.1508, 0.3237, 0.3603], ["O", 0.3339, 0.8939, 0.8191], ["O", 0.3991, 0.3587, 0.7208], ["Y", 0.487, 0.0828, 0.3954], ["O", 0.5969, 0.9234, 0.4177], ["Er", 0.2451, 0.2733, 0.6218], ["Y", 0.241, 0.7668, 0.721], ["O", 0.8258, 0.5122, 0.9761], ["Y", 0.9189, 0.5184, 0.3294], ["O", 0.6074, 0.5055, 0.8258], ["O", 0.6011, 0.6756, 0.9856], ["O", 0.7162, 0.583, 0.3963], ["Y", 0.094, 0.1036, 0.8315], ["O", 0.3558, 0.9517, 0.3102], ["O", 0.3436, 0.896, 0.5759], ["Er", 0.6862, 0.0471, 0.8028], ["O", 0.8648, 0.7039, 0.6922], ["Y", 0.54, 0.5033, 0.3831], ["O", 0.384, 0.6419, 0.8407], ["O", 0.4883, 0.1485, 0.2105], ["O", 0.0455, 0.2017, 0.6858], ["O", 0.0711, 0.9155, 0.4148], ["O", 0.5212, 0.1467, 0.7984], ["Y", 0.0195, 0.568, 0.6663], ["Er", 0.4213, 0.3471, 0.2111], ["Y", 0.7077, 0.5861, 0.1276], ["Er", 0.7597, 0.2754, 0.3451], ["O", 0.8487, 0.3876, 0.4651], ["Er", 0.5629, 0.2576, 0.621], ["O", 0.7332, 0.2347, 0.7123], ["O", 0.84, 0.7631, 0.9319], ["O", 0.3036, 0.4414, 0.0891], ["O", 0.513, 0.3321, 0.0131], ["Y", 0.4687, 0.5381, 0.6996], ["Er", 0.9048, 0.3625, 0.0836], ["O", 0.681, 0.0569, 0.9956], ["Y", 0.6969, 0.7637, 0.3425], ["O", 0.2868, 0.1643, 0.0087]]}, "run_times": ["r²SCAN and HSE06 on the channel's crystal in our DFT code (8 atoms): 8 s on 16 vCPUs (Intel Xeon).", "melt, quench and vibrations of the glass with PET-MAD, 6 runs (100 atoms): 722 to 1,623 s each on 4 vCPUs (Intel Xeon).", "r²SCAN relaxation of the glass in our DFT code, 6 runs (100 atoms): 269 to 690 s each on 16 vCPUs (Intel Xeon).", "levels of the glass in our DFT code, once with HSE06 and twice with dielectric-dependent PBE0, 6 runs (100 atoms): 216 to 736 s each on 16 vCPUs (AMD EPYC, Intel Xeon).", "melt and quench of the insulator on the channel with PET-MAD, 10 runs (270 atoms): 977 to 1,685 s each on 16 vCPUs (AMD EPYC, Intel Xeon).", "r²SCAN relaxation of the stack in our DFT code, 10 runs (366 atoms): 201 to 440 s each on 16 vCPUs (AMD EPYC, Intel Xeon)."]}